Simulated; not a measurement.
{"formula": "InAs", "crystal": "InAs", "space_group": "F-43m", "property": "how much a point defect lowers the lattice thermal conductivity", "of": {"defect": "Gd on In's site", "site": "4a (0, 0, 0)", "charge": 0, "unpaired_electrons": 0, "guest's_distance_from_that_site_in_r²SCAN_Å": 0.0, "masses_amu": {"Gd": 157.2, "In": 114.8}, "1e20_per_cm3_as_percent_of_the_atoms": 0.29}, "series": ["Defects on In's site in InAs, at a charge of 0, as scatterers of heat", "Gd on In's site in InAs, at each charge, as a scatterer of heat", "Gd on In's site in different crystals, at a charge of 0, as a scatterer of heat"], "method": {"programs": "VASP 6.6.1 for the forces, phono3py 4.13 for three-phonon scattering and the Boltzmann equation, FourPhonon 1.3 for four-phonon scattering, and our own scripts for the sum over the three lowest branches, isotope scattering (by Tamura's formula), relaxations, force constants and T-matrix", "steps": ["The defect's spin and starting structure were taken from a separate search of ours in VASP, among several structures. By that search's energies in r²SCAN+rVV10, set against HSE06's band edges, this is its stable charge for Fermi levels from 0 to 0.43 eV above the valence-band top, in a gap of 0.43 eV.", "It was relaxed in r²SCAN in supercells of 64 and 216 sites, and from r²SCAN's structure in HSE06 and in PBEsol in 64, each at that method's own lattice constants. Since one k-point can distort a defect in the small supercell, r²SCAN relaxed it there with 4 symmetric ones, and the force that one alone then leaves was taken out of the other two methods' relaxations. Its distances and stretching constants are given for the large supercell in r²SCAN, and for the small one in the other two.", "In each of those, force constants were calculated for the guest and its first neighbours, and for any far-moved or spin-bearing atoms and their neighbours, by moves of ±0.02 Å, with symmetry used for equivalent atoms. In r²SCAN's small supercell that was done for the nearest 17 atoms, out to about the second neighbours, and every method takes the outer ones' part from there. HSE06 and PBEsol take the change from the small supercell to the large one from r²SCAN. Further out, to about 12 Å, the change in the force constants comes from the defect's strain and the pure crystal's third-order constants.", "Each phonon's rate of scattering is the T-matrix's, which holds to all orders for one defect in an endless crystal (after Mingo and others, 2010). It's averaged over the defect's orientations, multiplied by the concentration, and added to the phonon's other rates. A rate that is given for a frequency is a weighted mean over the phonons within about 12% of it, each scaled to it as the fourth power (or within about 20% and as the square, for the pure crystal's). So near a sharp resonance it can be far from the rate at that very frequency. Mass and bonds interfere, so their separate parts don't add up to the whole. A resonance here is a frequency at which one scattering channel's phase shift rises through an odd multiple of π/2, where that channel scatters as strongly as it can. It may be sharp or very broad, and is counted only if the shift goes on by at least 0.1π before it falls back. The shifts are found with the crystal's spectrum smoothed over about 0.2% of its highest frequency, so a resonance that needs a sharper feature of that spectrum, such as a flat band's edge, isn't counted. In 200 tests on coarser grids of frequencies and wavevectors, 96% gave the same result within 3%. In the others the lowest resonance moved by up to 60%, or was found on only one grid.", "The pure crystal was relaxed in each method, at 0 K and with no thermal expansion. HSE06's was relaxed in r²SCAN with the hybrid's change in the forces and stress added, as found in a supercell of 64 atoms.", "Its harmonic force constants come from moving each atom by ±0.02 Å, in r²SCAN in a supercell of 216 atoms. HSE06's and PBEsol's are those, plus the method's own difference from r²SCAN in 64 atoms. Each supercell has one k-point, away from Γ, and a cutoff of 420 eV. The host's In has its d shell in the PAW core. The dipoles' long-range part has VASP's Born charges in PBEsol, and the electronic permittivity in HSE06 from our DFT code. It's multiplied by 1.01 in HSE06 and 0.86 in PBEsol, as fitted to their distant force constants.", "Its third- and fourth-order constants were fitted to the forces in small, randomly shaken supercells, in r²SCAN and in PBEsol. HSE06 has no fit of its own. It takes r²SCAN's, with the third order multiplied by 1.03, the ratio of the two methods' cubic forces in one shaken supercell.", "The conductivity is the lattice's alone, with three-phonon, four-phonon and natural isotope scattering, and is a mean over directions unless one is named. Relaxation times were summed over a mesh of 29,791 wavevectors, except in the three lowest branches, which our own script summed over 6,000 distinct ones that crowd towards Γ. There the three- and four-phonon rates are interpolated, with the three-phonon ones near Γ calculated on meshes two and four times as fine. For longer waves than were calculated, both are taken to fall as the square of the frequency. What the full solution of the Boltzmann equation adds to the relaxation times' result was taken from a mesh of 9,261 wavevectors, and the tunnelling between branches was added."], "known_error": "This method missed our pass mark against measurements at 300 K. For 11 impurities that give few free carriers, r²SCAN's added thermal resistivity is typically off by a factor of 1.6, either way, where the mark was 1.5. The worst three are off by 2.5 to 3, and the conductivity itself typically by 22%. Of 21 pairs of their samples that differ clearly, 15 are in the right order. A twelfth impurity gave no result. The change in the force constants is cut off beyond the nearest atoms, in every method alike. Against r²SCAN's own forces for a frozen sound wave, on ten dopants, that put the bonds' part of the scattering off by about 10% in the middle of the acoustic band, and by a typical factor of 1.5 (2.7 at worst) at the lowest frequencies tested, either way. Against published calculations of 12 defects, r²SCAN's added resistivity is within 40% for nine. For three shallow dopants it's about two to four times smaller than theirs, which we haven't explained."}, "results": {"r²SCAN": {"mean_conductivity_at_300_K_W_per_m_K": {"pure": 25.3, "1e17 per cm³": 25.2, "1e18 per cm³": 24.7, "1e19 per cm³": 21.2, "1e20 per cm³": 13.6, "1e21 per cm³": 7.08}, "defects_per_cm3_that_lower_it_by": {"a tenth": 5e+18, "half": 1.3e+20}, "with_1e20_defects_per_cm3": {"fall_at_300_K_percent": 46, "added_thermal_resistivity_at_300_K_m_K_per_kW": 34, "conductivity_at_300_K_with_part_of_the_scattering_W_per_m_K": {"the change of mass alone": 22.6, "the change of the bonds alone": 14.1}, "other_conductivities_W_per_m_K": {"at 200 K": {"pure": 42.9, "with_defects": 19.2}, "at 400 K": {"pure": 17.5, "with_defects": 10.5}, "at 600 K": {"pure": 10.3, "with_defects": 7.16}, "with boundaries that limit free paths to 20 nm, at 300 K": {"pure": 3.37, "with_defects": 2.72}, "with boundaries that limit free paths to 100 nm, at 300 K": {"pure": 7.73, "with_defects": 5.06}, "with boundaries that limit free paths to 1000 nm, at 300 K": {"pure": 16.4, "with_defects": 8.46}}, "below_which_half_of_the_heat_is_carried_by_relaxation_times_at_300_K": {"frequency_THz": {"pure": 1.1}, "free_path_nm": {"pure": 420}}, "mean_scattering_rates_of_phonons_at_300_K_per_ns": {"0.5 THz": {"by_the_defects": 0.31, "by_their_mass_alone": 0.0095, "by_their_bonds_alone": 0.3, "in_the_pure_crystal": 2.8}, "1 THz": {"by_the_defects": 18, "by_their_mass_alone": 0.36, "by_their_bonds_alone": 13, "in_the_pure_crystal": 5.0}, "1.5 THz": {"by_the_defects": 63, "by_their_mass_alone": 7.6, "by_their_bonds_alone": 58, "in_the_pure_crystal": 29}, "2 THz": {"by_the_defects": 27, "by_their_mass_alone": 4.0, "by_their_bonds_alone": 23, "in_the_pure_crystal": 100}}}, "lowest_resonance": "none up to 2.8 THz, below which over 90% of the pure crystal's heat is carried", "the_guest's_neighbours": [{"to": "4 As", "distance_Å": 2.78, "stretching_constant_eV_per_Å2": 5.9}], "In's_neighbours_in_the_pure_crystal": [{"to": "4 As", "distance_Å": 2.65, "stretching_constant_eV_per_Å2": 5.2}], "principal_stiffnesses_against_moving_that_atom_alone_eV_per_Å2": {"Gd": [9.2, 9.2, 9.2], "In in the pure crystal": [8.2, 8.2, 8.2]}}, "HSE06": {"mean_conductivity_at_300_K_W_per_m_K": {"pure": 28.4, "1e17 per cm³": 28.3, "1e18 per cm³": 27.6, "1e19 per cm³": 23.4, "1e20 per cm³": 14.8, "1e21 per cm³": 7.7}, "defects_per_cm3_that_lower_it_by": {"a tenth": 4.4e+18, "half": 1.2e+20}, "with_1e20_defects_per_cm3": {"fall_at_300_K_percent": 48, "added_thermal_resistivity_at_300_K_m_K_per_kW": 32, "conductivity_at_300_K_with_part_of_the_scattering_W_per_m_K": {"the change of mass alone": 25.3, "the change of the bonds alone": 15.5}, "other_conductivities_W_per_m_K": {"at 200 K": {"pure": 47.7, "with_defects": 21.1}, "at 400 K": {"pure": 19.9, "with_defects": 11.6}, "at 600 K": {"pure": 11.9, "with_defects": 7.94}, "with boundaries that limit free paths to 20 nm, at 300 K": {"pure": 3.5, "with_defects": 2.8}, "with boundaries that limit free paths to 100 nm, at 300 K": {"pure": 8.21, "with_defects": 5.32}, "with boundaries that limit free paths to 1000 nm, at 300 K": {"pure": 18.0, "with_defects": 9.1}}, "below_which_half_of_the_heat_is_carried_by_relaxation_times_at_300_K": {"frequency_THz": {"pure": 1.1}, "free_path_nm": {"pure": 470}}, "mean_scattering_rates_of_phonons_at_300_K_per_ns": {"0.5 THz": {"by_the_defects": 0.27, "by_their_mass_alone": 0.0083, "by_their_bonds_alone": 0.25, "in_the_pure_crystal": 2.5}, "1 THz": {"by_the_defects": 12, "by_their_mass_alone": 0.27, "by_their_bonds_alone": 9.5, "in_the_pure_crystal": 4.1}, "1.5 THz": {"by_the_defects": 80, "by_their_mass_alone": 6.5, "by_their_bonds_alone": 73, "in_the_pure_crystal": 23}, "2 THz": {"by_the_defects": 30, "by_their_mass_alone": 4.6, "by_their_bonds_alone": 26, "in_the_pure_crystal": 88}}}, "lowest_resonance": "none up to 2.9 THz, below which over 90% of the pure crystal's heat is carried", "the_guest's_neighbours": [{"to": "4 As", "distance_Å": 2.77, "stretching_constant_eV_per_Å2": 6.1}], "In's_neighbours_in_the_pure_crystal": [{"to": "4 As", "distance_Å": 2.65, "stretching_constant_eV_per_Å2": 5.3}], "principal_stiffnesses_against_moving_that_atom_alone_eV_per_Å2": {"Gd": [9.2, 9.2, 9.2], "In in the pure crystal": [8.4, 8.4, 8.4]}}, "PBEsol": {"mean_conductivity_at_300_K_W_per_m_K": {"pure": 21.6, "1e17 per cm³": 21.5, "1e18 per cm³": 21.0, "1e19 per cm³": 17.8, "1e20 per cm³": 11.3, "1e21 per cm³": 5.77}, "defects_per_cm3_that_lower_it_by": {"a tenth": 4.5e+18, "half": 1.2e+20}, "with_1e20_defects_per_cm3": {"fall_at_300_K_percent": 48, "added_thermal_resistivity_at_300_K_m_K_per_kW": 42, "conductivity_at_300_K_with_part_of_the_scattering_W_per_m_K": {"the change of mass alone": 19.4, "the change of the bonds alone": 11.6}, "other_conductivities_W_per_m_K": {"at 200 K": {"pure": 37.1, "with_defects": 16.1}, "at 400 K": {"pure": 14.6, "with_defects": 8.66}, "at 600 K": {"pure": 8.51, "with_defects": 5.86}, "with boundaries that limit free paths to 20 nm, at 300 K": {"pure": 3.21, "with_defects": 2.53}, "with boundaries that limit free paths to 100 nm, at 300 K": {"pure": 7.06, "with_defects": 4.45}, "with boundaries that limit free paths to 1000 nm, at 300 K": {"pure": 14.2, "with_defects": 7.11}}, "below_which_half_of_the_heat_is_carried_by_relaxation_times_at_300_K": {"frequency_THz": {"pure": 1.0}, "free_path_nm": {"pure": 360}}, "mean_scattering_rates_of_phonons_at_300_K_per_ns": {"0.5 THz": {"by_the_defects": 0.57, "by_their_mass_alone": 0.012, "by_their_bonds_alone": 0.54, "in_the_pure_crystal": 3.2}, "1 THz": {"by_the_defects": 59, "by_their_mass_alone": 0.56, "by_their_bonds_alone": 40, "in_the_pure_crystal": 7.5}, "1.5 THz": {"by_the_defects": 53, "by_their_mass_alone": 7.0, "by_their_bonds_alone": 50, "in_the_pure_crystal": 40}, "2 THz": {"by_the_defects": 32, "by_their_mass_alone": 4.2, "by_their_bonds_alone": 28, "in_the_pure_crystal": 110}}}, "lowest_resonance": "none up to 2.6 THz, below which over 90% of the pure crystal's heat is carried", "the_guest's_neighbours": [{"to": "4 As", "distance_Å": 2.76, "stretching_constant_eV_per_Å2": 6.0}], "In's_neighbours_in_the_pure_crystal": [{"to": "4 As", "distance_Å": 2.65, "stretching_constant_eV_per_Å2": 5.2}], "principal_stiffnesses_against_moving_that_atom_alone_eV_per_Å2": {"Gd": [8.9, 8.9, 8.9], "In in the pure crystal": [7.9, 7.9, 7.9]}}}, "agreement": "At 300 K, 1e20 of these defects per cm³ lower the mean conductivity by 46% in r²SCAN, 48% in HSE06 and 48% in PBEsol. So the methods roughly agree on the added resistivity, whose largest value is 1.31 times the smallest. Beside that of the In that it replaces, the guest's mean stiffness is 13% higher in r²SCAN, 10% higher in HSE06 and 12% higher in PBEsol. In every method the change of the bonds alone scatters more than that of mass. None of them has a resonance in the range that was searched.", "structure": {"host": {"cell_in_Å": {"r²SCAN": {"a": 6.131}, "HSE06": {"a": 6.109}, "PBEsol": {"a": 6.123}}, "sites_in_r²SCAN": [["In", "4a", 0.0, 0.0, 0.0], ["As", "4c", 0.25, 0.25, 0.25]], "starting_structure": "a measured one from the Crystallography Open Database"}, "the_guest's_place_in_r²SCAN_as_fractions_of_the_cell": [0.0, 0.0, 0.0], "nearby_atoms_in_r²SCAN_in_Å_from_the_guest_with_x_along_a_and_y_in_the_plane_of_a_and_b": [["Gd", 0.0, 0.0, 0.0], ["As", 1.61, 1.61, 1.61], ["As", -1.61, -1.61, 1.61], ["As", -1.61, 1.61, -1.61], ["As", 1.61, -1.61, -1.61], ["In", 3.1, 3.1, 0.01], ["In", -3.1, -3.1, 0.01], ["In", -3.1, 0.01, -3.1], ["In", -0.01, 3.1, -3.1], ["In", 3.1, 0.01, 3.1], ["In", -0.01, -3.1, 3.1], ["In", 3.1, -3.1, -0.01], ["In", 0.01, -3.1, -3.1], ["In", 3.1, -0.01, -3.1], ["In", -3.1, 3.1, -0.01], ["In", -3.1, -0.01, 3.1], ["In", 0.01, 3.1, 3.1]]}, "notes": {"on all the methods": ["These values are for this defect alone, spread at random, with no clusters or precipitates. The higher concentrations may be far more than the crystal can dissolve.", "The 4f electrons of Gd are held in the core, as many as Gd³⁺ has.", "Spin–orbit coupling is left out.", "In r²SCAN, the added resistivity at 1e20 per cm³ changes by 2% without the finest mesh of wavevectors, by relaxation times, and by 1.3% if the second neighbours' own force constants come from the strain alone.", "The pure crystal's band gap closes, or nearly so, at Γ in r²SCAN and PBEsol. The supercells' k-points avoid Γ, and have a gap.", "The pure crystal's own force constants and scattering rates were calculated once beforehand, in 125 core-hours, which the runs below leave out."], "on r²SCAN": ["Left free, it lost some of the symmetry of r²SCAN's structure in the small supercell, but gained under 1 meV by that. The single k-point lacks that symmetry too and is the likely cause, so it was relaxed again with the symmetry held, and that is the structure used."], "on PBEsol": ["Left free, it lost some of the symmetry of r²SCAN's structure in the small supercell, but gained under 1 meV by that. The single k-point lacks that symmetry too and is the likely cause, so it was relaxed again with the symmetry held, and that is the structure used."]}, "run_times": ["r²SCAN relaxation in VASP, 3 runs (64 to 216 atoms): 411 to 1,598 s each on 32 vCPUs (AMD EPYC, Intel Xeon).", "r²SCAN relaxation in VASP (64 atoms): 85 s on 16 vCPUs (AMD EPYC).", "r²SCAN force constants in VASP (64 atoms): 1,105 s on 16 vCPUs (AMD EPYC).", "the change in the force constants, and the supercell's stability, 4 runs: 2 s each on 4 vCPUs (AMD EPYC, Intel Xeon).", "r²SCAN force constants in VASP, 2 runs (216 atoms): 1,304 to 2,829 s each on 32 vCPUs (AMD EPYC, Intel Xeon).", "the T-matrix, and the Boltzmann equation in phono3py, 3 runs: 257 to 437 s each on 16 vCPUs (AMD EPYC, Intel Xeon).", "the scattering's phase shifts, for any resonances, 3 runs: 99 to 102 s each on 16 vCPUs (AMD EPYC, Intel Xeon).", "HSE06 relaxation in VASP (64 atoms): 370 s on 16 vCPUs (AMD EPYC).", "HSE06 force constants in VASP (64 atoms): 2,200 s on 16 vCPUs (AMD EPYC).", "PBEsol relaxation in VASP, 3 runs (64 atoms): 67 to 335 s each on 16 vCPUs (AMD EPYC, Intel Xeon).", "PBEsol force constants in VASP (64 atoms): 291 s on 16 vCPUs (AMD EPYC)."]}